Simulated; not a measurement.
{"formula": "Ni3Si", "space_group": "Pm-3m", "property": "shifts of the vibrations at Γ with pressure", "method": {"name": "harmonic modes at Γ, from force constants by perturbation theory in r²SCAN, in cells with 2% less and more volume, with the shape and atoms relaxed", "program": "The DFT code, with our own scripts for the modes and their slopes", "known_error": "In our only test on a metal, Sb, the slope was nearly twice the measured one, while in 14 insulators without moments, half of 62 measured slopes, all under 10 cm⁻¹ per GPa, were met within 0.4."}, "notes": ["A Grüneisen parameter is −d ln ν/d ln V, and a slope is that times the frequency over the bulk modulus, both at zero pressure and 0 K.", "In our tests, two codes' Grüneisen parameters differed by up to 0.15 for lines above 170 cm⁻¹, and mostly by up to 0.4 for those from 90 to 150, and none under 90 was compared.", "The k-points can move a metal's low modes far: in our tests a denser mesh raised one by half in one metal, and made a large imaginary one real in another."], "caution": "Some of these results are doubtful; see the notes after them.", "structure": {"cell": {"a": 3.464}, "sites": [["Ni", "3c", 0, 0.5, 0.5], ["Si", "1a", 0, 0, 0]], "relaxed_in": "r²SCAN", "starting_structure": "a calculated one from the Materials Project"}, "values": {"highest_mode_slope_cm-1_per_GPa": 3.1, "highest_mode_gruneisen_parameter": 2.21, "least_gruneisen_parameter_of_modes_from_50_cm-1": 2.21, "modes": [{"frequency_cm-1": 211, "symmetry": "T2u", "allowed_in": "neither Raman nor infrared", "gruneisen_parameter": 2.23, "slope_cm-1_per_GPa": 2.0, "kinetic_energy_and_motion": "Ni 100%"}, {"frequency_cm-1": 239, "symmetry": "T1u", "allowed_in": "infrared", "gruneisen_parameter": 2.48, "slope_cm-1_per_GPa": 2.5, "kinetic_energy_and_motion": "Si 71%, Ni 29%; stretches Ni–Si"}, {"frequency_cm-1": 338, "symmetry": "T1u", "allowed_in": "infrared", "gruneisen_parameter": 2.21, "slope_cm-1_per_GPa": 3.1, "kinetic_energy_and_motion": "Ni 85%, Si 15%"}], "bulk_modulus_GPa": 241}, "ground_state": {"method": "r²SCAN", "program": "dft", "energy_above_hull_meV_per_atom": 0, "magnetic_order": "none"}, "notes_on_the_results": {"notes": ["If it's really a metal, free electrons largely hide the infrared lines.", "A separate calculation of its harmonic spectrum, by frozen waves, found no imaginary mode at its own wavevectors.", "The remaining notes are on the crystal's structure and ground state.", "Learned potentials relaxed some other structures of this formula and put them higher, and DFT didn't calculate them, so one may still be lower."]}, "run_times": {"this_property": ["r²SCAN relaxation in a fixed cell, 3 runs (4 atoms, 5,324 k-points, 1 step): 7 s each on 4 vCPUs (AMD EPYC), summing to 21 s.", "r²SCAN DFPT Γ-point phonons with their ground state, 3 runs (4 atoms, 5,324 k-points): 77 s to 3.6 min each on 16 vCPUs, summing to 6.2 min.", "Together these used 1.7 vCPU-hours."]}}